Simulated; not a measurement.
{"formula": "SrAl2Se4", "space_group": "Cccm", "property": "point defect", "of": {"defect": "Mg on Al's site"}, "method": {"name": "r²SCAN+rVV10 supercell at one k-point, searched from several starting structures in PBEsol, corrected for its size, and set against HSE06's band edges", "program": "VASP 6.6.1, with our DFT code for the band edges and the permittivity, and pydefect 0.10.1 for the correction", "known_error": "Twenty-four acceptors' levels were 0.26 eV from measured ones on average, and mostly too deep, and localised holes were up to 0.8 eV too deep; formation energies were 0.5 eV off for Schottky and Frenkel pairs, nearly all in halides, and a like calculation of neutral oxygen vacancies was 0.8 eV off."}, "notes": ["Charges from +3 to −1 were calculated, in a supercell of 56 atoms whose images lie 12.4 Å apart. There, at one mean-value k-point, away from Γ, VASP relaxed 17 defect structures with PBEsol, and then, with r²SCAN+rVV10, the best at each charge that the defect held. A relaxation stops, often at its first step in the second functional, once it is predicted to gain under 4 meV more in the first or 8 meV in the second, and that gain is counted. One that runs out of steps may have up to 50 meV left. The size correction (after Kumagai and Oba) uses a static permittivity of 7.9 to 9.6 by axis.", "The remaining notes are on the crystal's structure and ground state.", "The gap in r²SCAN+rVV10 is typically 20 to 30% too narrow, by our tests."], "caution": "Some of these results are doubtful; see the notes after them.", "values": {"host_band_gap_eV": 4.1, "stable_charges": [1, 0, -1], "transition_levels": [{"charges": "+1/0", "above_valence_band_eV": null, "below_conduction_band_eV": null}, {"charges": "0/-1", "above_valence_band_eV": 0.78, "below_conduction_band_eV": 3.32, "kind": "hole localised at the defect"}], "formation_energy_with_fermi_level_at_valence_band_top_eV": {"+3": 1.8, "+1": 1.23, "0": 1.26, "-1": 2.04}, "formation_energy_with_fermi_level_in_mid_gap_eV": -0.01, "growth_for_these_energies": {"favours_the_defect": "most", "chemical_potentials_from_elements_at_0_K_eV": {"Mg": -2.88, "Al": -2.65}, "in_equilibrium_with": ["solid SrSe from the Materials Project", "solid MgSe from the Materials Project", "solid MgSe₂ from the Materials Project"]}, "unpaired_electrons": {"+1": 0, "0": 1, "-1": 0}, "capture_of_a_carrier": {"charge_before": 0, "captures": "electron", "zero_phonon_line_eV": 3.32, "relaxation_energy_eV": 0.69, "mean_phonon_energy_meV": 25, "huang_rhys_factor": 27.5, "classical_barrier_to_nonradiative_capture_eV": 2.49, "emission_peak_if_radiative_eV": 2.63, "emission_width_at_300_K_eV": 0.46}}, "structure": {"cell": {"a": 6.204, "b": 10.927, "c": 10.959}, "sites": [["Sr", "4a", 0, 0, 0.25], ["Al", "8l", 0.001, 0.2591, 0], ["Se", "8k", 0.25, 0.25, 0.1672], ["Se", "8l", 0.2365, 0.9167, 0]], "relaxed_in": "r²SCAN+rVV10", "starting_structure": "a calculated one from the Materials Project"}, "ground_state": {"method": "r²SCAN+rVV10", "program": "our DFT code", "energy_above_hull_meV_per_atom": 0, "magnetic_order": "none"}, "notes_on_the_results": {"notes": ["Aligned by the mean electrostatic potential, HSE06's valence-band top lies 0.32 eV below r²SCAN+rVV10's, and its conduction-band bottom 0.16 eV above r²SCAN+rVV10's, whose gap is 3.62 eV with the supercell's settings. Unless it is said below, a deep level stays put while those edges move, so its depth changes by that edge's shift.", "The level (+1/0) isn't settled, since if the localised hole comes out too deep, it comes out too near the valence band. The crossing (+1/−1) doesn't depend on that, and lies 0.40 eV above the valence-band top. At the level (0/−1) the hole is localised on a pair of Se that were 3.79 Å apart. Its energy is taken from the orbital that it empties, in the distorted cell with that orbital filled, since r²SCAN would spread it out, and moves with the valence-band top from r²SCAN to HSE06.", "At a charge of −1, it has 4 Se at 2.50 to 2.58 Å, where Al had 4 Se at 2.38 to 2.42 Å. At a charge of +1, it has 4 Se at 2.48 to 2.67 Å and 1 Al at 2.91 Å, where Al had 4 Se at 2.38 to 2.42 Å and 1 Al at 3.10 Å (of which 1 Se is now 3.17 Å away), and lies 1.3 Å off the site, and one Al atom has moved 1.2 Å away from the defect's site, and two Se have formed a bond of 2.46 Å. At a charge of 0 the defect has the localised hole. It is shared by two Se, which close from 3.79 to 3.46 Å and hold 45% and 33% of its orbital.", "At a charge of +3 it or the atoms near it can rearrange, but the best such structure that was found misses being stable by 0.57 eV where it comes nearest: it has 4 Se at 2.47 to 2.80 Å, where Al had 4 Se at 2.38 to 2.42 Å (of which 1 Se is now 3.28 Å away), and lies 1.5 Å off the site, and 2 Al atoms have moved 1.0 to 1.2 Å off their sites, and two Se have formed a bond of 2.42 Å.", "At a charge of 0 the defect can capture an electron from the conduction-band bottom, which frees 3.32 eV. The atoms then move, by 4.2 amu^½ Å in mass-weighted distance, and give 0.69 eV to phonons, so the emission peaks at 2.63 eV. Of that relaxation, 0.16 eV is the correction for the cell's size, mostly for the ions' polarisation beyond it. The motion and its forces are only those within the cell. By the forces that set off that motion, the phonons' mean energy is 25 meV, and so the Huang–Rhys factor is 28. That makes the band 0.31 eV wide at half its height in the cold, and 0.46 eV at 300 K. The two states' parabolas cross 2.5 eV up, which is the classical barrier to capture without light. Any error in HSE06's gap passes into these energies. Stiff modes rule the phonons' mean energy, so the Huang–Rhys factor is a lower bound. In our tests in GaN, this method's emission peaks were 0.15 to 0.9 eV too low.", "These numbers aren't settled, and are only for information. Counted from the valence-band top, the runs put the level (+1/0) at 0.03 eV.", "With the Fermi level less than 2.05 eV below the conduction-band bottom its energy is below zero, so it would form until it had pushed the Fermi level back.", "The size correction reaches 1.8 eV, so the energy at a charge of +3 is less sure. This Mg has no valence electron left to give once the defect's charge is −1, so at +1 the further holes are on the host's atoms. Only the nearest neighbours are listed, so longer bonds may be left out. HSE06 often makes so wide a gap too narrow, by a few tenths of an eV or, in the widest, by over 2 eV, so levels may lie further from one edge or both than is given, and one just inside the true gap may be missed. The edges' error also passes into the formation energies of charged states, and of those with a shallow or localised carrier."]}, "run_times": {"this_property": ["Our DFT code, r²SCAN single point, 2 runs (14 atoms): 10 s (32 k-points) and 17 s (108 k-points) on 4 vCPUs (AMD EPYC).", "Our DFT code, r²SCAN single point with band energies (14 atoms, 32 k-points, bands at 57 k-points): 11 s on 16 vCPUs (AMD EPYC).", "Our DFT code, r²SCAN single point with band energies (14 atoms, 32 k-points, bands at 26 k-points): 15 s on 4 vCPUs (AMD EPYC).", "Our DFT code, HSE06 single point with band energies (14 atoms, 18 k-points, bands at 5 k-points): 47 s on 16 vCPUs (AMD EPYC).", "Our DFT code, r²SCAN single point with band energies (14 atoms, 75 k-points, bands at 4 k-points): 9 s on 4 vCPUs (AMD EPYC).", "Our DFT code, r²SCAN DFPT Γ-point phonons, permittivity and Born charges with their ground state (14 atoms, 32 k-points, further k-points of its own for the field's response): 22 s on 16 vCPUs (AMD EPYC).", "pydefect, finite-size charge corrections, 25 runs: 2 to 3 s each on 4 vCPUs (AMD EPYC), summing to 60 s.", "Its runs, timed or not, include those on the perfect crystal, and any on an element, but not those behind its hull of competing phases."]}}